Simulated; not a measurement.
{"formula": "KTi2Cl7", "space_group": "P2_1/m", "property": "effective masses", "method": {"name": "r²SCAN+U+rVV10 without spin–orbit coupling or phonons, as the bare bands' conductivity masses, averaged over each edge's carriers at 300 K", "program": "The DFT code and BoltzTraP2 26.3.1"}, "notes": ["A carrier's mass is the harmonic mean over directions.", "The distance to the next band is the least at one k-point, among the states within 0.1 eV of the edge.", "The moments are held in their order, which a real crystal may have lost at 300 K. Another order, even of nearly the same energy, can halve or double a heavy mass.", "Values are capped at 50 mₑ. A heavier mass is only rough, and the interpolation's noise can make it far too light.", "These masses can depend strongly on the U, and with the same U two codes differed by a quarter in one of our tests. Real carriers in such a crystal may hop as small polarons, which are left out.", "Coordinates of k are in the reciprocal axes of the conventional cell.", "The remaining notes are on the crystal's structure and ground state.", "In our tests on five chlorides and bromides, the gap in r²SCAN with a U was up to 1.5 eV too narrow.", "r²SCAN+U+rVV10 can choose the wrong magnetic order, or give one to a crystal that really has none.", "A U can give moments to a compound with one d electron that really has none, as it does the metal SrVO₃, and VO₂, whose ions really pair."], "caution": "Some of these results are doubtful; see the notes after them.", "structure": {"cell": {"a": 6.182, "b": 11.52, "c": 7.008, "beta": 90.83}, "sites": [["K", "2e", 0.0607, 0.25, 0.367], ["Ti", "4f", 0.4007, 0.1086, 0.8507], ["Cl", "2e", 0.0965, 0.25, 0.8652], ["Cl", "2e", 0.5496, 0.25, 0.6192], ["Cl", "2e", 0.5576, 0.25, 0.0876], ["Cl", "4f", 0.2384, 0.503, 0.6241], ["Cl", "4f", 0.2631, 0.0016, 0.1231]], "relaxed_in": "r²SCAN+U+rVV10 (U = 1.4 eV on Ti)", "starting_structure": "a guess, made by putting other elements into another crystal's structure, and relaxing or resizing it with learned potentials"}, "values": {"electron_mass_mₑ": 13, "electron_masses_by_direction_mₑ": {"along c": 4.7, "along b": "over 50", "along a": "over 50"}, "electron_density_of_states_mass_mₑ": 11, "effective_density_of_conduction_states_at_300_K_per_cm3": 9.5e+20, "conduction_bottom_at": "near k = (0.26, 0, 0)", "distance_to_the_next_conduction_band_of_its_spin_eV": 0.15, "hole_mass_mₑ": "over 50", "hole_masses_by_direction_mₑ": {"along b": "over 50", "along a": "over 50", "normal to the ab plane": "over 50"}, "hole_density_of_states_mass_mₑ": 27, "effective_density_of_valence_states_at_300_K_per_cm3": 3.6e+21, "valence_top_at": "zone-boundary point k = (0, 0, 0.5)", "distance_to_the_next_valence_band_of_its_spin_eV": 0.0}, "ground_state": {"method": "r²SCAN+U+rVV10", "program": "dft", "energy_above_hull_meV_per_atom": 2, "magnetic_order": "antiferromagnetic"}, "notes_on_the_results": {"notes": ["The conduction band comes within 0.02 eV of its bottom at Γ too.", "Electrons, whose edge lies at a point near k = (0.26, 0, 0): 4.70 mₑ along c, 76 along b and 150 along a, with a harmonic mean of 12.9. Their band comes within 0.02 eV of that edge at Γ, where the gap counts as direct. Their density-of-states mass, with all bands and valleys, is 11.3 mₑ. At the edge's own wavevector, the next band of its spin lies 0.20 eV higher. Among the states within 0.1 eV of the edge, that vertical distance falls to about 0.15 eV.", "The valence band comes within 0.02 eV of its top at Γ too.", "Holes, whose edge lies at the zone-boundary point k = (0, 0, 0.5): 56 mₑ along b, 75 along a and 830 normal to the ab plane, with a harmonic mean of 93. Their band comes within 0.02 eV of that edge at Γ, where the gap counts as direct. Their density-of-states mass, with all bands and valleys, is 27.2 mₑ. At the edge's own wavevector, the next band of its spin lies 0.02 eV lower. Among the states within 0.1 eV of the edge, that vertical distance falls to zero."], "on_the_method": {"known_error": "We have no test on magnets or on bands as narrow as its electrons' and holes', whose masses depend strongly on the functional and the U, and whose real carriers often hop as small polarons."}}, "run_times": {"this_property": ["r²SCAN+U+rVV10 single point with band energies, 5 runs (20 atoms, 72 k-points, spin-polarised): from 50 s (bands at 1 k-point) to 6.8 min (bands at 320 k-points) on 16 vCPUs (Intel Xeon), summing to 16 min.", "BoltzTraP2, band interpolation and Boltzmann transport (20 atoms, 12 bands, 94 irreducible k-points): 4 s on 4 vCPUs (AMD EPYC).", "Together these used 4.3 vCPU-hours."]}}